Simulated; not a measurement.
{"formula": "CsLiCeBr6", "space_group": "P-31c", "property": "refractive index and optical absorption", "method": {"name": "r²SCAN+rVV10 by independent particles, moved to HSE06's gap, without excitons, local fields, phonons or spin–orbit coupling", "program": "dft", "known_error": "In our tests on 54 crystals with direct gaps over 1.2 eV, it missed the refractive index measured below the gap by 3% on average, while Abbe numbers were about a quarter too high, and absorption near the edge was often only half the measured."}, "notes": ["r²SCAN+rVV10 misplaces the f levels of Ce, so the transitions from or to them are unreliable.", "The onsets share the error of HSE06's gap. In our three tests on gaps that end in an empty f level, HSE06 without spin–orbit coupling lay 0 to 1.1 eV above the measured optical gap.", "The remaining notes are on the crystal's structure and ground state.", "r²SCAN leaves the 4f electron of trivalent Ce at the Fermi level, which can make an insulator a metal. A partly filled 4f shell has several states in r²SCAN, and a calculation can end in one that is up to 0.1 eV per atom above the lowest.", "The gap of a halide in r²SCAN+rVV10 is typically 25 to 35% too narrow, by our tests."], "caution": "Some of these results are doubtful; see the notes after them.", "structure": {"cell": {"a": 7.051, "c": 16.289}, "sites": [["Cs", "2b", 0, 0, 0], ["Li", "2c", "1/3", "2/3", 0.25], ["Ce", "2d", "2/3", "1/3", 0.25], ["Br", "12i", 0.0054, 0.3666, 0.1519]], "relaxed_in": "r²SCAN+rVV10", "starting_structure": "a calculated one from the Alexandria database"}, "values": {"refractive_index_at_long_wavelengths": 1.8, "electronic_permittivity": 3.26, "refractive_index_at_589_nm": 1.92, "refractive_index_at_589_nm_by_polarisation": {"across c": 1.93, "along c": 1.88}, "birefringence_at_long_wavelengths": 0.028, "birefringence_at_589_nm": 0.048, "abbe_number": null, "onset_of_direct_absorption_at_1_per_μm_eV": 2.84, "onset_above_band_gap_eV": 0.16, "onset_of_direct_absorption_at_10_per_μm_eV": 2.88, "direct_absorption_at_589_nm_per_μm": 0, "efficiency_of_an_ideal_solar_cell_0.5_μm_thick_by_direct_absorption_percent": 6.7}, "ground_state": {"method": "r²SCAN+rVV10", "program": "dft", "energy_above_hull_meV_per_atom": 52, "magnetic_order": "none"}, "notes_on_the_results": {"notes": ["Every transition is moved up by 1.18 eV, which makes the least direct gap 2.68 eV, as in HSE06. That is also its band gap.", "The transition across r²SCAN+rVV10's least direct gap, at M, is forbidden or nearly so: its Kane energy 2|p|²/m is under 0.01 eV. No transition at that point up to 3.0 eV higher has a mean Kane energy of 1 eV.", "Up to 10 eV, the mean ε₂, smoothed by 0.1 eV, has peaks of 2.5 at 3.1 eV, 3.0 at 4.9 eV, 3.8 at 6.9 eV and 4.0 at 9.3 eV.", "The mean index rises by 0.1523 from 656 to 486 nm, for an Abbe number of 6.0, which doesn't count, since the crystal absorbs at or near those wavelengths.", "Sunlight (AM1.5G) offers 4.2 mA/cm² above the band gap of 2.68 eV, of which a film 500 nm thick on a mirror, with no reflection at its front, absorbs 3.1. With only the radiative loss of a perfect absorber with that gap, a film's efficiency would be 6.7%.", "Spin–orbit coupling, which is left out, narrows the least direct gap by 0.20 eV, and may move the onsets by as much.", "The remaining notes are on the crystal's structure and ground state.", "Its Ce comes out tetravalent, with no moment, which is doubtful in a compound without N, O, F or Cl: in our tests Ce was trivalent in all 30 such compounds that had a gap and a measured structure, though most of their formulas ask for that. So the real crystal, if it exists, may have moments on Ce, and then a narrower gap or none, whatever the method's usual error."]}, "run_times": {"this_property": ["HSE06 single point with band energies (18 atoms, 32 k-points, bands at 1 k-point): 2.0 min on 32 vCPUs (Intel Xeon).", "r²SCAN+rVV10 single point with independent-particle optics (18 atoms, 32 k-points, 207 bands, k·p interpolation between the k-points): 78 s on 4 vCPUs (Intel Xeon).", "r²SCAN+rVV10 single point with independent-particle optics (18 atoms, 32 k-points, 1 k-point for the optics, 63 empty bands): 61 s on 4 vCPUs (Intel Xeon).", "Together these used 73 vCPU-minutes."]}}